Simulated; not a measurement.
{"formula": "C16H26N2O7", "space_group": "P1", "property": "electric field gradients and quadrupole couplings", "method": {"name": "r²SCAN+rVV10", "program": "dft", "known_error": "In our tests on 74 crystals, 83 quadrupole couplings of various elements lay typically 10% from the measured ones, and within 25% four times in five, though small ones can be far off."}, "notes": ["The gradients are for atoms at rest. Vzz is the tensor's principal value of largest size. A coupling is the size of eQVzz/h, for the isotope's tabulated quadrupole moment Q (Stone, IAEA, INDC(NDS)-0833, 2021). A site's number counts its element's sites in the structure's order.", "Our tests had no ²H, and no ¹⁴N in a molecule. Where water or a CH₃, NH₃ or NH₄ group turns, a measured coupling is an average, and can be far smaller.", "The remaining notes are on the crystal's structure and ground state.", "The gap in r²SCAN+rVV10 is typically 20 to 30% too narrow, by our tests."], "caution": "Some of these results are doubtful; see the notes after them.", "values": {"sites": {"C1": {"Vzz_1e21_V_per_m2": 1.04, "asymmetry": 0.47}, "C2": {"Vzz_1e21_V_per_m2": 3.93, "asymmetry": 0.37}, "C3": {"Vzz_1e21_V_per_m2": 3.15, "asymmetry": 0.61}, "C4": {"Vzz_1e21_V_per_m2": 3.57, "asymmetry": 0.31}, "C5": {"Vzz_1e21_V_per_m2": 0.9, "asymmetry": 0.35}, "C6": {"Vzz_1e21_V_per_m2": 2.98, "asymmetry": 0.28}, "C7": {"Vzz_1e21_V_per_m2": 1.07, "asymmetry": 0.53}, "C8": {"Vzz_1e21_V_per_m2": 3.87, "asymmetry": 0.71}, "C9": {"Vzz_1e21_V_per_m2": 3.94, "asymmetry": 0.05}, "C10": {"Vzz_1e21_V_per_m2": -0.87, "asymmetry": 0.85}, "C11": {"Vzz_1e21_V_per_m2": 2.6, "asymmetry": 0.1}, "C12": {"Vzz_1e21_V_per_m2": 4.11, "asymmetry": 0.06}, "C13": {"Vzz_1e21_V_per_m2": 3.51, "asymmetry": 0.29}, "C14": {"Vzz_1e21_V_per_m2": 2.51, "asymmetry": 0.68}, "C15": {"Vzz_1e21_V_per_m2": -0.6, "asymmetry": 0.66}, "C16": {"Vzz_1e21_V_per_m2": 2.63, "asymmetry": 0.16}, "H1": {"Vzz_1e21_V_per_m2": 2.71, "asymmetry": 0.02, "isotope": "2H", "quadrupole_coupling_size_MHz": 0.187, "highest_NQR_line_MHz": 0.141}, "H2": {"Vzz_1e21_V_per_m2": 2.84, "asymmetry": 0.08, "isotope": "2H", "quadrupole_coupling_size_MHz": 0.196, "highest_NQR_line_MHz": 0.151}, "H3": {"Vzz_1e21_V_per_m2": 2.81, "asymmetry": 0.01, "isotope": "2H", "quadrupole_coupling_size_MHz": 0.194, "highest_NQR_line_MHz": 0.146}, "H4": {"Vzz_1e21_V_per_m2": 2.75, "asymmetry": 0.03, "isotope": "2H", "quadrupole_coupling_size_MHz": 0.19, "highest_NQR_line_MHz": 0.144}, "H5": {"Vzz_1e21_V_per_m2": 2.63, "asymmetry": 0.06, "isotope": "2H", "quadrupole_coupling_size_MHz": 0.182, "highest_NQR_line_MHz": 0.139}, "H6": {"Vzz_1e21_V_per_m2": 3.89, "asymmetry": 0.15, "isotope": "2H", "quadrupole_coupling_size_MHz": 0.269, "highest_NQR_line_MHz": 0.212}, "H7": {"Vzz_1e21_V_per_m2": 2.65, "asymmetry": 0.18, "isotope": "2H", "quadrupole_coupling_size_MHz": 0.183, "highest_NQR_line_MHz": 0.145}, "H8": {"Vzz_1e21_V_per_m2": 2.6, "asymmetry": 0.08, "isotope": "2H", "quadrupole_coupling_size_MHz": 0.18, "highest_NQR_line_MHz": 0.138}, "H9": {"Vzz_1e21_V_per_m2": 2.81, "asymmetry": 0.04, "isotope": "2H", "quadrupole_coupling_size_MHz": 0.194, "highest_NQR_line_MHz": 0.147}, "H10": {"Vzz_1e21_V_per_m2": 2.83, "asymmetry": 0.04, "isotope": "2H", "quadrupole_coupling_size_MHz": 0.195, "highest_NQR_line_MHz": 0.148}, "H11": {"Vzz_1e21_V_per_m2": 2.67, "asymmetry": 0.02, "isotope": "2H", "quadrupole_coupling_size_MHz": 0.184, "highest_NQR_line_MHz": 0.139}, "H12": {"Vzz_1e21_V_per_m2": 2.7, "asymmetry": 0.03, "isotope": "2H", "quadrupole_coupling_size_MHz": 0.187, "highest_NQR_line_MHz": 0.141}, "H13": {"Vzz_1e21_V_per_m2": 2.74, "asymmetry": 0.03, "isotope": "2H", "quadrupole_coupling_size_MHz": 0.189, "highest_NQR_line_MHz": 0.143}, "H14": {"Vzz_1e21_V_per_m2": 2.77, "asymmetry": 0.03, "isotope": "2H", "quadrupole_coupling_size_MHz": 0.191, "highest_NQR_line_MHz": 0.145}, "H15": {"Vzz_1e21_V_per_m2": 3.7, "asymmetry": 0.11, "isotope": "2H", "quadrupole_coupling_size_MHz": 0.256, "highest_NQR_line_MHz": 0.199}, "H16": {"Vzz_1e21_V_per_m2": 2.78, "asymmetry": 0.06, "isotope": "2H", "quadrupole_coupling_size_MHz": 0.192, "highest_NQR_line_MHz": 0.147}, "H17": {"Vzz_1e21_V_per_m2": 2.1, "asymmetry": 0.04, "isotope": "2H", "quadrupole_coupling_size_MHz": 0.145, "highest_NQR_line_MHz": 0.11}, "H18": {"Vzz_1e21_V_per_m2": 2.87, "asymmetry": 0.08, "isotope": "2H", "quadrupole_coupling_size_MHz": 0.199, "highest_NQR_line_MHz": 0.153}, "H19": {"Vzz_1e21_V_per_m2": 2.61, "asymmetry": 0.06, "isotope": "2H", "quadrupole_coupling_size_MHz": 0.18, "highest_NQR_line_MHz": 0.138}, "H20": {"Vzz_1e21_V_per_m2": 3.52, "asymmetry": 0.12, "isotope": "2H", "quadrupole_coupling_size_MHz": 0.243, "highest_NQR_line_MHz": 0.19}, "H21": {"Vzz_1e21_V_per_m2": 0.84, "asymmetry": 0.24, "isotope": "2H", "quadrupole_coupling_size_MHz": 0.058, "highest_NQR_line_MHz": 0.047}, "H22": {"Vzz_1e21_V_per_m2": 2.88, "asymmetry": 0.04, "isotope": "2H", "quadrupole_coupling_size_MHz": 0.199, "highest_NQR_line_MHz": 0.152}, "H23": {"Vzz_1e21_V_per_m2": 2.65, "asymmetry": 0.03, "isotope": "2H", "quadrupole_coupling_size_MHz": 0.183, "highest_NQR_line_MHz": 0.139}, "H24": {"Vzz_1e21_V_per_m2": 2.73, "asymmetry": 0.01, "isotope": "2H", "quadrupole_coupling_size_MHz": 0.188, "highest_NQR_line_MHz": 0.142}, "H25": {"Vzz_1e21_V_per_m2": 2.59, "asymmetry": 0.06, "isotope": "2H", "quadrupole_coupling_size_MHz": 0.179, "highest_NQR_line_MHz": 0.137}, "H26": {"Vzz_1e21_V_per_m2": 2.65, "asymmetry": 0.03, "isotope": "2H", "quadrupole_coupling_size_MHz": 0.183, "highest_NQR_line_MHz": 0.139}, "O1": {"Vzz_1e21_V_per_m2": -17.5, "asymmetry": 0.81, "isotope": "17O", "quadrupole_coupling_size_MHz": 10.8, "highest_NQR_line_MHz": 2.95}, "O2": {"Vzz_1e21_V_per_m2": 16.1, "asymmetry": 0.91, "isotope": "17O", "quadrupole_coupling_size_MHz": 9.99, "highest_NQR_line_MHz": 2.68}, "O3": {"Vzz_1e21_V_per_m2": -14.2, "asymmetry": 0.17, "isotope": "17O", "quadrupole_coupling_size_MHz": 8.78, "highest_NQR_line_MHz": 2.62}, "O4": {"Vzz_1e21_V_per_m2": -13.5, "asymmetry": 0.82, "isotope": "17O", "quadrupole_coupling_size_MHz": 8.38, "highest_NQR_line_MHz": 2.28}, "O5": {"Vzz_1e21_V_per_m2": 10.9, "asymmetry": 0.2, "isotope": "17O", "quadrupole_coupling_size_MHz": 6.73, "highest_NQR_line_MHz": 2.0}, "O6": {"Vzz_1e21_V_per_m2": -10.3, "asymmetry": 0.91, "isotope": "17O", "quadrupole_coupling_size_MHz": 6.39, "highest_NQR_line_MHz": 1.71}, "O7": {"Vzz_1e21_V_per_m2": -12.0, "asymmetry": 0.49, "isotope": "17O", "quadrupole_coupling_size_MHz": 7.46, "highest_NQR_line_MHz": 2.15}, "N1": {"Vzz_1e21_V_per_m2": -7.95, "asymmetry": 0.06, "Vzz_axis": "at 59° to its shortest bond (to C)", "isotope": "14N", "quadrupole_coupling_size_MHz": 3.93, "highest_NQR_line_MHz": 3.0}, "N2": {"Vzz_1e21_V_per_m2": -2.17, "asymmetry": 0.92, "Vzz_axis": "at 45° to the line to its nearest atom, an H", "isotope": "14N", "quadrupole_coupling_size_MHz": 1.07, "highest_NQR_line_MHz": 1.05}}}, "structure": {"cell": {"a": 7.381, "b": 7.415, "c": 7.914, "alpha": 75.16, "beta": 87.96, "gamma": 83.6}, "sites": [["C", "1a", 0, 0, 0], ["C", "1a", 0.0026, 0.4665, 0.2293], ["C", "1a", 0.0992, 0.8299, 0.5533], ["C", "1a", 0.1961, 0.5047, 0.2545], ["C", "1a", 0.2833, 0.8317, 0.6262], ["C", "1a", 0.3057, 0.323, 0.3545], ["C", "1a", 0.4436, 0.2204, 0.8603], ["C", "1a", 0.492, 0.376, 0.3851], ["C", "1a", 0.6415, 0.2142, 0.9084], ["C", "1a", 0.7738, 0.1695, 0.7696], ["C", "1a", 0.7725, 0.8127, 0.4062], ["C", "1a", 0.811, 0.7051, 0.575], ["C", "1a", 0.8711, 0.055, 0.1381], ["C", "1a", 0.8998, 0.9284, 0.3196], ["C", "1a", 0.9718, 0.1475, 0.8265], ["C", "1a", 0.9751, 0.714, 0.6495], ["H", "1a", 0.0086, 0.2817, 0.8413], ["H", "1a", 0.0069, 0.6319, 0.7813], ["H", "1a", 0.0609, 0.1094, 0.7252], ["H", "1a", 0.1393, 0.9871, 0.047], ["H", "1a", 0.1918, 0.6061, 0.3341], ["H", "1a", 0.1892, 0.5752, 0.0056], ["H", "1a", 0.2183, 0.0983, 0.3062], ["H", "1a", 0.2393, 0.2799, 0.4827], ["H", "1a", 0.2759, 0.8184, 0.7668], ["H", "1a", 0.3457, 0.9584, 0.5624], ["H", "1a", 0.3736, 0.7124, 0.6043], ["H", "1a", 0.3528, 0.2461, 0.9652], ["H", "1a", 0.4144, 0.3329, 0.7423], ["H", "1a", 0.4187, 0.0879, 0.8332], ["H", "1a", 0.5021, 0.6725, 0.045], ["H", "1a", 0.5914, 0.1062, 0.172], ["H", "1a", 0.6487, 0.9383, 0.0627], ["H", "1a", 0.6459, 0.8018, 0.3464], ["H", "1a", 0.6672, 0.3465, 0.9362], ["H", "1a", 0.7161, 0.6376, 0.0393], ["H", "1a", 0.7566, 0.3389, 0.3412], ["H", "1a", 0.7128, 0.6147, 0.645], ["H", "1a", 0.7411, 0.0401, 0.74], ["H", "1a", 0.7511, 0.2823, 0.6508], ["H", "1a", 0.8927, 0.197, 0.1422], ["H", "1a", 0.9739, 0.8617, 0.9865], ["O", "1a", 0.2799, 0.5776, 0.091], ["O", "1a", 0.3163, 0.1821, 0.2637], ["O", "1a", 0.5057, 0.4965, 0.4631], ["O", "1a", 0.6123, 0.7339, 0.0092], ["O", "1a", 0.6281, 0.2881, 0.3196], ["O", "1a", 0.9219, 0.3862, 0.3664], ["O", "1a", 0.9414, 0.513, 0.0766], ["N", "1a", 0.06, 0.9369, 0.392], ["N", "1a", 0.6784, 0.0679, 0.0793]], "relaxed_in": "r²SCAN+rVV10", "starting_structure": "a measured one from the Crystallography Open Database"}, "ground_state": {"method": "r²SCAN+rVV10", "program": "dft", "energy_above_hull_meV_per_atom": 128, "magnetic_order": "none"}, "notes_on_the_results": {"notes": ["By Löwdin's projections, N1's p orbital along the axis of Vzz holds 1.56 electrons, and the two across it 1.18 each on average; N2's p orbital along the axis of Vzz holds 1.41 electrons, and the two across it 1.28 each on average. These counts move charge from anions to cations, so they compare only between sites with like neighbours, and to about 0.03 electron. In our tests such counts followed large changes of a gradient, but not always those of about 10%.", "Where the asymmetry is near 1, Vzz's sign and axis say little."]}, "run_times": {"this_property": ["r²SCAN+rVV10 single point with electric field gradients (51 atoms, 96 k-points): 36 s on 16 vCPUs (AMD EPYC).", "r²SCAN+rVV10 single point (51 atoms, 96 k-points): 38 s on 16 vCPUs (AMD EPYC).", "Together these used 20 vCPU-minutes."]}}